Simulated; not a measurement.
{"formula": "BaCe2ZnS5", "space_group": "I4/mcm", "property": "refractive index and optical absorption", "method": {"name": "r²SCAN by independent particles, moved to HSE06's gap, without excitons, local fields, phonons or spin–orbit coupling", "program": "dft", "known_error": "We have no test on magnets, and in our tests on 54 other crystals with direct gaps over 1.2 eV, it missed the refractive index measured below the gap by 3% on average."}, "notes": ["Spin–orbit coupling, which is left out, splits a partly filled f shell, and may change the gap and this spectrum markedly.", "The onsets share the error of HSE06's gap. We have no test on such magnets, and in our tests on 44 magnetic insulators of 3d metals HSE06 missed the measured gap by 0.7 eV on average.", "Coordinates of k are in the reciprocal axes of the conventional cell.", "The remaining notes are on the crystal's structure and ground state.", "r²SCAN leaves the 4f electron of trivalent Ce at the Fermi level, which can make an insulator a metal. A partly filled 4f shell has several states in r²SCAN, and a calculation can end in one that is up to 0.1 eV per atom above the lowest.", "Beside the open 4f shell of trivalent Ce, Eu or Yb, the gap in r²SCAN usually opens at the 4f levels, and was 4 to 8 times too narrow in our tests on five oxides.", "r²SCAN can choose the wrong magnetic order, or give one to a crystal that really has none."], "caution": "Some of these results are doubtful; see the notes after them.", "values": {"refractive_index_at_long_wavelengths": 2.38, "electronic_permittivity": 5.65, "refractive_index_at_589_nm": 2.52, "refractive_index_at_589_nm_by_polarisation": {"across c": 2.57, "along c": 2.43}, "birefringence_at_long_wavelengths": 0.071, "birefringence_at_589_nm": 0.168, "abbe_number": null, "onset_of_direct_absorption_at_1_per_μm_eV": 2.28, "onset_above_band_gap_eV": 0.08, "onset_of_direct_absorption_at_10_per_μm_eV": 4.04, "direct_absorption_at_589_nm_per_μm": 0, "efficiency_of_an_ideal_solar_cell_0.5_μm_thick_by_direct_absorption_percent": 14.9}, "structure": {"cell": {"a": 7.925, "c": 13.652}, "sites": [["Ba", "4a", 0, 0, 0.25], ["Ce", "8h", 0.1625, 0.6625, 0], ["Zn", "4b", 0, 0.5, 0.25], ["S", "4c", 0, 0, 0], ["S", "16l", 0.15, 0.65, 0.3643]], "relaxed_in": "r²SCAN", "starting_structure": "a measured one from the Crystallography Open Database"}, "ground_state": {"method": "r²SCAN", "program": "dft", "energy_above_hull_meV_per_atom": 3, "magnetic_order": "ferromagnetic", "kind_of_order_is_decided_in_this_method": false}, "notes_on_the_results": {"notes": ["Every transition is moved up by 1.65 eV, which makes the least direct gap 2.21 eV, as in HSE06. That is also its band gap.", "The transition across r²SCAN's least direct gap, at the zone-boundary point k = (0, 0, 1), is weak: its Kane energy 2|p|²/m is 0.07 eV, as a mean over polarisations (0.11 across c and 0.00 along c). The first transition at that point whose mean Kane energy is 1 eV or more lies 2.61 eV higher.", "Some polarisation reaches 1 per μm at 2.22 eV, and at 2.54 eV all of them do, a spread of 0.32 eV. By axis, it is first reached at 2.25 eV across c and 2.54 eV along c.", "Up to 9 eV, the mean ε₂, smoothed, has peaks of 0.85 at 2.6 eV, 1.8 at 4.2 eV, 4.5 at 4.9 eV and 10 at 7.1 eV.", "The mean index rises by 0.0668 from 656 to 486 nm, for an Abbe number of 22.8, which doesn't count, since the crystal absorbs at or near those wavelengths.", "Sunlight (AM1.5G) offers 10.5 mA/cm² above the band gap of 2.21 eV, of which a film 500 nm thick on a mirror, with no reflection at its front, absorbs 8.5. With only the radiative loss of a perfect absorber with that gap, a film's efficiency would be 14.9%. That is as uncertain as the absorption near the edge.", "The shift exceeds the gap that it corrects, so the strength of the absorption near the edge is uncertain. Where that absorption is strong, the index is uncertain too, even at long wavelengths. In a magnet one shift for all transitions is crude, and those within an ion's own shell, which colour many such crystals, are missing. Its magnetic order, with its orbitals, has less symmetry than the given structure, and so adds to any difference between polarisations. Domains, or warmth, would average that part out. r²SCAN misplaces the f levels of Ce, so the transitions from or to them are unreliable.", "The order of its spins splits polarisations that the given structure makes alike, so the spread of the onsets is unsure, and the birefringence may owe something to that order.", "The remaining notes are on the crystal's structure and ground state.", "The magnetic order is undecided, since the lowest states are too close to rank with confidence.", "The gap depends on the order: in r²SCAN and on the same k-points, another state, with opposed spins and no net moment, has a gap that is 0.16 eV wider.", "A distortion to a lower symmetry strains the crystal by up to 0.3% and shifts atoms by up to 0.05 Å, which is averaged out in the structure that is given."]}, "run_times": {"this_property": ["HSE06 single point with band energies (18 atoms, 16 k-points, bands at 3 k-points, spin-polarised): 8.8 min on 16 vCPUs (AMD EPYC).", "r²SCAN single point with independent-particle optics, 2 runs (18 atoms, 96 k-points, spin-polarised): 85 s (1 k-point for the optics, 85 empty bands) and 13 min (137 empty bands) on 16 vCPUs (AMD EPYC).", "Together these used 6.3 vCPU-hours."]}}